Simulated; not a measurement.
{"formula": "La2SiO4(CN2)", "space_group": "P2_1/c", "property": "effective masses", "method": {"name": "r²SCAN without spin–orbit coupling or phonons, as the bare bands' conductivity masses, averaged over each edge's carriers at 300 K", "program": "The DFT code and BoltzTraP2 26.3.1"}, "notes": ["A carrier's mass is the harmonic mean over directions.", "The distance to the next band is the least at one k-point, among the states within 0.1 eV of the edge.", "Coordinates of k are in the reciprocal axes of the conventional cell.", "The remaining notes are on the crystal's structure and ground state.", "The gap in r²SCAN is typically 20 to 30% too narrow, by our tests."], "caution": "Some of these results are doubtful; see the notes after them.", "structure": {"cell": {"a": 6.521, "b": 12.83, "c": 6.663, "beta": 105.29}, "sites": [["La", "4e", 0.0296, 0.1455, 0.3288], ["La", "4e", 0.4128, 0.5987, 0.7188], ["Si", "4e", 0.0919, 0.0994, 0.811], ["C", "4e", 0.4736, 0.6524, 0.2337], ["O", "4e", 0.0246, 0.6656, 0.5425], ["O", "4e", 0.1062, 0.5517, 0.8704], ["O", "4e", 0.222, 0.18, 0.7022], ["O", "4e", 0.2536, 0.007, 0.9122], ["N", "4e", 0.3708, 0.7048, 0.3266], ["N", "4e", 0.4261, 0.0982, 0.3593]], "relaxed_in": "r²SCAN", "starting_structure": "a calculated one from the Materials Project"}, "values": {"electron_mass_mₑ": 24, "electron_masses_by_direction_mₑ": {"at 21° from a": 22, "along b": 23, "at 21° from the normal to the ab plane": 30}, "electron_density_of_states_mass_mₑ": 22, "effective_density_of_conduction_states_at_300_K_per_cm3": 2.6e+21, "conduction_bottom_at": "zone-boundary point k = (0.5, 0, 0)", "distance_to_the_next_conduction_band_eV": 0.0, "hole_mass_mₑ": 2.2, "hole_masses_by_direction_mₑ": {"at 3° from a": 1.2, "along b": 3.5, "at 3° from the normal to the ab plane": 4.2}, "hole_density_of_states_mass_mₑ": 4.5, "effective_density_of_valence_states_at_300_K_per_cm3": 2.4e+20, "valence_top_at": "zone-boundary point k = (0.5, 0, 0)", "distance_to_the_next_valence_band_eV": 0.0}, "ground_state": {"method": "r²SCAN", "program": "dft", "energy_above_hull_meV_per_atom": 0, "magnetic_order": "none"}, "notes_on_the_results": {"notes": ["Two bands meet at the conduction bottom.", "HSE06 puts the conduction bottom at Γ, so the electrons' masses may differ from these."], "on_the_method": {"known_error": "We have no test on bands as narrow as its electrons', whose masses depend strongly on the functional, and whose real carriers often hop as small polarons, while in our tests the holes' masses of nine semiconductors were 13% off HSE06's."}}, "run_times": {"this_property": ["r²SCAN single point with band energies, 6 runs (40 atoms, 18 k-points): from 10 s (bands at 12 k-points) to 87 s (bands at 320 k-points) on 16 vCPUs (AMD EPYC), summing to 5.0 min.", "BoltzTraP2, band interpolation and Boltzmann transport (40 atoms, 50 bands, 517 irreducible k-points): 54 s on 4 vCPUs (Intel Xeon).", "Together these used 83 vCPU-minutes."]}}